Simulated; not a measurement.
{"formula": "MgScTa2N4", "space_group": "P2/m", "property": "optical response and colour of a metal", "method": {"name": "r²SCAN", "program": "dft", "known_error": "In our tests on 21 metals, its reflectance near 633 nm missed the measured one by 4 percentage points in the median, but by 19 to 28 in copper, TiN and AuAl₂, and in an earlier test by 38 in VN."}, "notes": ["The spectrum is that of independent particles, without local fields or spin–orbit coupling. The free electrons' damping isn't calculated, but taken as 0.1 eV. The transitions between bands are smeared by 0.1 eV, and their lifetimes, which would smooth peaks and dips, are left out.", "A reflectance is a flat surface's at normal incidence, and the colour is that of its mirror reflection in daylight. They and ε are means over polarisations. The film is free-standing and has that mean ε, and the sunlight is AM1.5G. The sphere is far smaller than the wavelength, and a value for a range is a mean over photon energy. The dip is the lowest clear local minimum from 390 to 750 nm, and its place is only rough.", "The lowest plasmon is taken as the first energy at which ε₁ rises through zero with an ε₂ under 2, or under 5 if that zero is sharp. The strongest peak of energy loss can lie far higher. Over 8 eV ε₁ often grazes zero, so the plasmon can be many eV wide, and another zero could have counted. Its energy hasn't been tested against measurement."], "structure": {"cell": {"a": 5.322, "b": 3.076, "c": 5.468, "beta": 108.92}, "sites": [["Mg", "1a", 0, 0, 0], ["Sc", "1e", 0.5, 0.5, 0], ["Ta", "1f", 0, 0.5, 0.5], ["Ta", "1g", 0.5, 0, 0.5], ["N", "2m", 0.244, 0, 0.7457], ["N", "2n", 0.2489, 0.5, 0.2555]], "relaxed_in": "r²SCAN", "starting_structure": "a calculated one from the Alexandria database"}, "values": {"unscreened_plasma_energy_of_free_electrons_eV": 5.84, "least_unscreened_plasma_energy_over_polarisations_eV": 4.02, "polarisation_of_plasmon_and_onset": "in the direction in which the crystal conducts best", "lowest_plasmon_eV": 16.01, "interband_onset_eV": null, "reflectance_percent": {"450 nm": 30, "550 nm": 55, "633 nm": 64, "650 nm": 66}, "permittivity_at_633_nm": {"ε1": -2.3, "ε2": 5.0}, "dip_in_reflectance": {"wavelength_nm": 390, "reflectance_percent": 21}, "interband_ε2": {"0.5 eV": 17, "0.75 eV": 14, "1 eV": 7.9, "1.25 eV": 4.0, "1.5 eV": 2.7, "2 eV": 4.5, "3 eV": 4.2, "5 eV": 2.6}, "plasmonic_quality_−ε1/ε2_at_633_nm": 0.46, "colour_CIELAB": {"L*": 79, "a*": 1, "b*": 27, "C*": 27}, "sunlight_absorbed_by_an_opaque_piece_percent": 38, "daylight_through_a_10_nm_film_percent": 63, "width_of_hyperbolic_range_eV": 1.08, "absorption_of_a_small_sphere_in_water_um2_per_um3": {"400 to 700 nm": 37, "700 to 1350 nm": 5.8}, "mean_interband_ε2_from_800_to_2500_nm": 8.2}, "ground_state": {"method": "r²SCAN", "program": "dft", "energy_above_hull_meV_per_atom": 119, "magnetic_order": "none"}, "notes_on_the_results": {"notes": ["The free electrons' plasma energy is 5.84 eV (6.7 along b, 6.4 along a and 4.0 perpendicular to the ab plane). The plasmon is given for light polarised in the direction in which the crystal conducts best. That polarisation's ε₁ first rises through zero at 2.54 eV, but with an ε₂ of 3.1 that is too damped to count as a plasmon. With such a loss a zero counts only if its width is under a fifth of its energy, and this one's width is 1.98 eV. The lowest zero that is sharp, or has little loss, is the plasmon at 16.01 eV.", "Up to 8 eV, the mean ε₂ of the transitions between bands has local peaks of 6.9 at 2.6 eV and 5.2 at 3.6 eV. For light polarised in the direction in which the crystal conducts best, the ε₂ of the transitions between bands is already over 1 at 0.3 eV, the lowest energy that is looked at, so no onset is given. But it falls under 1 higher up. Counting only energies below 5 eV, it stays there longest from 1.83 eV, and that stretch ends at 2.09 eV. A clear window, in which it stays under 1 just above the plasmon, is looked for only where the plasmon lies under 5 eV.", "At 633 nm, by axis, ε is −8.5 + 5.1i at 4° from a, −7.3 + 1.5i along b and 8.8 + 8.6i nearly perpendicular to the ab plane. Depending on the polarisation, the reflectance runs from 34 to 88%, a contrast of 53 points by the unrounded values.", "Between 0.5 and 5 eV, a small sphere of it in water absorbs with its most prominent peak at 2.20 eV, where its cross-section for each volume is 66 μm² per μm³ and ε is −3.4 + 1.6i for the polarisation that absorbs most. The sphere's plasmon needs ε₁ near −3.5 and a small ε₂.", "From 1.32 eV to 2.40 eV the crystal is hyperbolic: ε₁ is negative for one polarisation and positive for another, and in both larger in size than ε₂. The loss matters least at 1.60 eV, where ε is −16 + 2.4i along b and 7.6 + 2.7i nearly perpendicular to the ab plane. Its lower end is set by the positive ε₁, and just beyond it ε is 1.9 + 2.1i perpendicular to the ab plane. Its upper end is set by the positive ε₁, and just beyond it ε is 11 + 11i at 6° from c."]}, "run_times": {"this_property": ["r²SCAN single point with independent-particle optics (8 atoms, 686 k-points, 79 bands, k·p interpolation between the k-points): 2.2 min on 4 vCPUs (Intel Xeon)."]}}